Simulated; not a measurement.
{"formula": "In7GaO12", "space_group": "C2/c", "property": "point defect", "of": {"defect": "Yb on In's site", "site": ["In", "4a", 0, 0, 0]}, "method": {"name": "r²SCAN supercell at one k-point, searched from several starting structures in PBEsol, corrected for its size, and set against HSE06's band edges", "program": "VASP 6.6.1, with our DFT code for the band edges and the permittivity, and pydefect 0.10.1 for the correction", "known_error": "Levels of a 4f shell weren't checked against measurement, but in r²SCAN Eu's lay 1.1 and 2.9 eV nearer the valence band, in two crystals, than an empirical model of spectra puts them; formation energies were 0.5 eV off for Schottky and Frenkel pairs, nearly all in halides, and a like calculation of neutral oxygen vacancies was 0.8 eV off."}, "notes": ["Only the nearest neighbours are listed, so longer bonds may be left out.", "The remaining notes are on the crystal's structure and ground state.", "The gap of an oxide of Zn, Cd, In or tetravalent Sn in r²SCAN is often half the real one."], "caution": "Some of these results are doubtful; see the notes after them.", "values": {"stable_charges": null, "transition_levels": null, "formation_energy_with_fermi_level_at_valence_band_top_eV": null, "formation_energy_with_fermi_level_in_mid_gap_eV": null}, "structure": {"cell": {"a": 14.171, "b": 10.045, "c": 10.043, "beta": 134.84}, "sites": [["In", "4a", 0, 0, 0], ["In", "4e", 0, 0.2204, 0.25], ["In", "4e", 0, 0.7093, 0.25], ["In", "8f", 0.2148, 0.2512, 0.7178], ["In", "8f", 0.2446, 0.4973, 0.5299], ["Ga", "4b", 0, 0.5, 0], ["O", "8f", 0.0841, 0.3729, 0.4545], ["O", "8f", 0.098, 0.1341, 0.7419], ["O", "8f", 0.1269, 0.3665, 0.0392], ["O", "8f", 0.1336, 0.4155, 0.7617], ["O", "8f", 0.1346, 0.1396, 0.2293], ["O", "8f", 0.1398, 0.0983, 0.5065]], "relaxed_in": "r²SCAN", "starting_structure": "an ordered model of a disordered alloy, made by putting other elements into a structure from the Materials Project or the Crystallography Open Database and relaxing it with the learned potential PET-OMat"}, "ground_state": {"method": "r²SCAN", "program": "our DFT code", "energy_above_hull_meV_per_atom": 19, "magnetic_order": "none"}, "notes_on_the_results": {"notes": ["Charges from +1 to −1 were calculated, in a supercell of 80 atoms whose images lie 10.0 Å apart. There, at one mean-value k-point, away from Γ, VASP relaxed nine defect structures with PBEsol, and then, with r²SCAN, the best at each charge that the defect held. A relaxation stops, often at its first step in the second functional, once it is predicted to gain under 4 meV more in the first or 8 meV in the second, and that gain is counted. One that runs out of steps may have up to 50 meV left. The size correction (after Kumagai and Oba) uses a static permittivity of 10.8 to 11.0 by axis. Of three sites it is on the one that is lowest at a charge of −1, by 0.04 and 0.05 eV in PBEsol. Its other charges were started only there, and on another site its levels may differ. Of the five sites that In has, only three were calculated.", "The band edges are HSE06's, by our DFT code, 2.7 eV apart. Aligned by the mean electrostatic potential, HSE06's valence-band top lies 0.73 eV below r²SCAN's, and its conduction-band bottom 0.22 eV above r²SCAN's, whose gap is 1.71 eV with the supercell's settings. Unless it is said below, a deep level stays put while those edges move, so its depth changes by that edge's shift.", "The defect's levels aren't settled, since at a charge of +1 a run didn't finish or didn't settle.", "The study goes on without counting those runs of the defect, so none of the numbers below is settled. The states that are counted give no level in the gap.", "At a charge of 0, with one unpaired electron and 94% of the atoms' spin on one Yb, it has 6 O at 2.22 to 2.26 Å, where In had 6 O at 2.17 to 2.21 Å.", "Formation energy, not settled: 0.65 eV with the Fermi level in mid-gap (0.65 eV at the valence-band top and 0.65 eV at the conduction-band bottom), under the conditions of growth that favour the defect most, with chemical potentials, counted from the elements at 0 K, of −4.38 eV for Yb and −0.03 eV for In, in equilibrium with solid In₂O₃ from the Materials Project and solid Yb₃Ga₅O₁₂ from the Materials Project. These energies put the crystal 19 meV per atom above its competing phases of other formulas, which is within the functional's error, so it is taken as level with them, which narrows the chemical potentials' range or fixes them.", "At a charge of +1 at least one starting structure didn't settle, or rearranged the whole cell, and is left out. Where Yb has a partly filled d or f shell, its levels are less sure, since r²SCAN misplaces such a shell. Spin–orbit coupling is left out, though it is strong in the f shell of Yb.", "These further numbers aren't settled. A state at a charge of +1 isn't counted, since a carrier is too loosely held for this method to be trusted on its energy. If it is counted, then by r²SCAN's own states, at +1, 0 and −1, (+1/0) lies 0.06 eV above the valence-band top. A carrier in a wide orbital is counted from its band edge there, and moves with it from r²SCAN to HSE06. The energy of so spread a hole depends on the cell. At its one k-point, the perfect crystal's highest filled level lies 0.03 eV below the valence-band top."]}, "run_times": {"this_property": ["Our DFT code, r²SCAN single point (40 atoms, 24 k-points): 13 s on 4 vCPUs (AMD EPYC).", "Our DFT code, HSE06 single point with band energies (40 atoms, 3×3×3 k-mesh, bands at 3 k-points): 5.2 min on 32 vCPUs (AMD EPYC).", "Our DFT code, r²SCAN single point with band energies (40 atoms, 32 k-points, bands at 4 k-points): 14 s on 16 vCPUs (AMD EPYC).", "Our DFT code, r²SCAN DFPT Γ-point phonons, permittivity and Born charges with their ground state (40 atoms, 3×3×3 k-mesh, further k-points of its own for the field's response): 6.8 min on 16 vCPUs (AMD EPYC).", "pydefect, finite-size charge corrections, 7 runs: 2 to 3 s each on 4 vCPUs (AMD EPYC), summing to 16 s.", "Its runs, timed or not, include those on the perfect crystal, and any on an element, but not those behind its hull of competing phases."]}}